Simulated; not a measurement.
{"step": "N2H4* → 2 NH2*", "covered_by": "Me-amd*, 5 in the cell, or 3.1 a nm²", "abbreviations": {"Me-amd": "N,N'-dimethylacetamidinate, C4H9N2"}, "face": "Ru(0001)", "about": "Part of a network of reactions for the thermal atomic layer deposition of Ru on itself. The slab was cut from the crystal at rev-vdW-DF2's lattice (a = 2.711, c = 4.276 Å), and is 6.4 Å thick, with its lowest 50% of atoms held. In rev-vdW-DF2's tests of this slab with Cl, CO and an adatom, a finer k-mesh than the energies' moved an energy of adsorption by up to 0.01 eV (0.5%), a wider cell (where the site was the same) by 0.01 eV (0.6%), and more held layers by 0.07 eV (3.3%), where the percentages are of those energies' mean size.", "method": "Plane-wave PAW DFT in our DFT code. rev-vdW-DF2 made the structures and vibrations, from starts that learned potentials proposed, and r²SCAN+rVV10, optB88-vdW and RPBE are single points on those structures. optB88-vdW is close kin to rev-vdW-DF2, so their agreement shows little. RPBE has no dispersion, so it binds large fragments too weakly, to the slab and to each other. A star marks what is adsorbed. Energies are electronic, with no zero-point energy unless they say so. PET-MAD ran with D3 dispersion. The slab is Ru100, with its lowest 50 atoms held, in a cell of 1.59 nm² by 25 Å, with a dipole correction. Its k-mesh is 2×2 shifted for structures and 3×3 shifted for energies, which are extrapolated from a Gaussian smearing of 0.2 eV. Each energy had a search for lower electronic states. rev-vdW-DF2's also tested for a magnet, and the other methods have spin only where it found one. In a bond or a structure the slab's atoms are marked (s) and the layer's (l), and z is from the slab's highest atom under the layer alone. Atoms count as bonded within 1.22 times the sum of their covalent radii plus 0.1 Å, and hollows of different stacking aren't told apart. Wavenumbers are with the slab held still, so by the reduced mass the stretch of a bond to one of its atoms is too low, by up to about half where that atom is much the lighter. The layer is held still too, so the stretch of a heavy atom's bond to one of its light atoms can be several times too low. The layer's copies are spectators, and whatever the equation names is added to them. Every structure has that same count, which stay whole on the slab but are arranged anew, and its energy is taken against the layer alone, as its own search arranged it, which needn't be the lowest way. What is added can squeeze the spectators into the rest of a small cell, which can cost more than on a wide face at this coverage. Only a metal atom that is added, bare or in a complex, may bond to spectators, and not if one of its ligands is their like. Any other bond to one counts as another species, and so as another step. Whether such a layer would form, or last at a process's temperature, isn't tested here. Each reactant and product is at its lowest found, in a cell of its own with the whole layer.", "the_layer_alone_in_rev-vdW-DF2": {"copies_by_their_bonds": {"N to 1 Ru (×2)": 3, "N to 1 Ru; N to 2 Ru": 2}}, "search": "The learned potential PET-MAD began 18 scans and 40 guesses with the bonds half made, tried tops in 64 further arrangements of the spectators, and refined the lowest. DFT tried 3 of its lowest paths, and a lower one may exist. Moves between sites, of the spectators too, are taken to be faster than the step.", "known_errors": ["Against 15 barriers of small molecules on Ru, Rh, Ir and NiAl, derived from measurements (three are those of functionals that match molecular beams, one of them RPBE), the mean absolute error was 0.41 eV (46% of the mean size) in rev-vdW-DF2, 0.50 (55%) in r²SCAN+rVV10, 0.35 (39%) in optB88-vdW and 0.16 (18%) in RPBE. On average rev-vdW-DF2 put the 7 from the gas 0.56 eV (77%) too low, the 5 splittings on the surface 0.29 eV (31%) too low and the 3 recombinations 0.28 eV (22%) too high. In rev-vdW-DF2, 29 differences between them of over 0.2 eV (0.87 on average) were 58% off, and 86% had the right sign. So rev-vdW-DF2 missed our pass mark (0.2 eV and 25%, with differences under 50% off and 85% right in sign). RPBE met it. Trends between faces are barely tested. No measured case had a halogen, a precursor or a large ligand, or was on Mo or a silicide.", "That check is of clean faces. Among spectators only two values were checked, water's binding among O on Ru and CO's barrier to burning among O on Rh (with 0.44 of a layer, against the measured 0.5), and the mean absolute error was 0.18 eV (20% of the mean size) in rev-vdW-DF2, 0.33 (37%) in r²SCAN+rVV10, 0.18 (21%) in optB88-vdW and 0.27 (30%) in RPBE. These are too few for a pass.", "A lower arrangement may exist. A fragment that is no step's reactant has seldom had such a start.", "Of 161 random states and tops on covered faces, a search twice as long from another seed found one lower by over 0.1 eV for 29 (18%), by 1.12 eV at most, and only a higher one for 25. It found one for 1 of the 2 that had none.", "In 14 random cases with no spin in the narrower cells, VASP's r²SCAN+rVV10 gave the saddles' heights over their two ends within 0.008 eV of this program's on average (1.0% of their mean size), and 0.04 eV at worst."], "outcome": "The top is a saddle that was converged on DFT's forces, with a negative curvature along its mode. DFT relaxations from its two sides gave the structures before and after it. Those could stop at 0.05 eV/Å, so either may be a shelf and no true minimum.", "top_above_the_reactants_eV": {"covered": {"rev-vdW-DF2": 0.5, "r²SCAN+rVV10": 0.54, "optB88-vdW": 0.5, "RPBE": 0.63, "range": "0.13 eV, 24% of their mean size (0.04 eV without RPBE)"}, "clean": {"rev-vdW-DF2": 0.31, "r²SCAN+rVV10": 0.4, "optB88-vdW": 0.26, "RPBE": 0.29}}, "top_above_the_free_molecule_eV": {"covered": {"rev-vdW-DF2": -0.19, "r²SCAN+rVV10": -0.34, "optB88-vdW": -0.22, "RPBE": 1.26, "range": "1.60 eV, 318% of their mean size (0.15 eV without RPBE)", "signs": "differ, but only by RPBE's"}, "clean": {"rev-vdW-DF2": -1.43, "r²SCAN+rVV10": -1.51, "optB88-vdW": -1.41, "RPBE": -0.49}}, "top_above_the_products_eV": {"covered": {"rev-vdW-DF2": 2.53, "r²SCAN+rVV10": 2.71, "optB88-vdW": 2.6, "RPBE": 2.71, "range": "0.18 eV, 7% of their mean size (0.18 eV without RPBE)"}, "clean": {"rev-vdW-DF2": 1.96, "r²SCAN+rVV10": 2.16, "optB88-vdW": 1.94, "RPBE": 1.89}}, "reaction_energy_eV": {"covered": {"rev-vdW-DF2": -2.04, "r²SCAN+rVV10": -2.17, "optB88-vdW": -2.1, "RPBE": -2.08, "range": "0.13 eV, 6% of their mean size (0.13 eV without RPBE)", "signs": "agree"}, "clean": {"rev-vdW-DF2": -1.65, "r²SCAN+rVV10": -1.76, "optB88-vdW": -1.67, "RPBE": -1.59}}, "rise_of_the_top_from_the_clean_face_eV": {"rev-vdW-DF2": 1.23, "r²SCAN+rVV10": 1.17, "optB88-vdW": 1.19, "RPBE": 1.75, "range": "0.58 eV, 43% of their mean size (0.06 eV without RPBE)", "signs": "agree"}, "rates": {"about": "By transition-state theory, at kT/h over the highest in free energy of the top and the two sides, with no tunnelling, diffusion or count of equivalent paths. Where two fragments meet, a constant is per site, and is to be multiplied by both coverages. The adsorbate's atoms vibrate harmonically on a rigid slab, with imaginary modes and those under 50 cm⁻¹ raised to that, which understates the entropy of what is loosely bound. They leave out the layer's own vibrations and the entropy of its arrangements.", "°C": [200, 300, 400], "forward": {"rev-vdW-DF2_zero_point_change_to_the_top_eV": -0.11, "rev-vdW-DF2_prefactor_over_the_top_at_300_°C_per_s": "3.2e+12", "log10_rate_constant_per_s": {"rev-vdW-DF2": [8.3, 9.1, 9.6], "r²SCAN+rVV10": [7.8, 8.7, 9.3], "optB88-vdW": [8.2, 9.0, 9.6], "RPBE": [6.8, 7.9, 8.6], "range": [1.5, 1.2, 1.0], "range_without_RPBE": [0.5, 0.4, 0.3]}}, "backward": {"rev-vdW-DF2_zero_point_change_to_the_top_eV": 0.01, "rev-vdW-DF2_prefactor_over_the_top_at_300_°C_per_s": "4.9e+12", "log10_rate_constant_per_s": {"rev-vdW-DF2": [-14.4, -9.7, -6.4], "r²SCAN+rVV10": [-16.3, -11.2, -7.7], "optB88-vdW": [-15.2, -10.3, -6.9], "RPBE": [-16.4, -11.3, -7.7], "range": [2.0, 1.6, 1.3], "range_without_RPBE": [1.9, 1.5, 1.3]}}, "from_the_gas": {"about": "Of an ideal gas that is trapped at every collision, and then either leaves or takes this step, on 15 sites a nm². It assumes a free way to where the path begins, which may be a ready hole in the layer, so the real chance may be orders of magnitude lower.", "collisions_per_site_and_s_at_10_Pa": [14000.0, 13000.0, 12000.0], "log10_chance_per_collision_if_the_way_in_is_free": {"rev-vdW-DF2": [-2.5, -2.8, -3.0], "r²SCAN+rVV10": [-1.0, -1.5, -1.9], "optB88-vdW": [-2.2, -2.6, -2.8], "RPBE": [-17.9, -15.5, -13.8], "range": [16.9, 14.0, 11.9], "range_without_RPBE": [1.5, 1.3, 1.1]}}}, "in_rev-vdW-DF2": {"apart": {"N2H4*": "N to 1 Ru", "NH2*": "N to 2 Ru"}, "along_the_path": {"before": {"eV_against_the_top_on_the_structures_mesh": -0.35, "parting_N1–N4_Å": 1.46, "bonded": "N to 1 Ru (×2)"}, "top": {"eV_against_the_top_on_the_structures_mesh": 0.0, "parting_N1–N4_Å": 1.86, "bonded": "N to 1 Ru (×2)"}, "after": {"eV_against_the_top_on_the_structures_mesh": -2.24, "parting_N1–N4_Å": 3.39, "bonded": "N to 2 Ru (×2)"}}, "at_the_top": {"bonds_to_the_slab_Å": {"N1–Ru(s)": [2.05], "N4–Ru(s)": [2.04]}, "own_bonds_Å": {"N1–H2": 1.03, "N1–H3": 1.02, "N4–H5": 1.02, "N4–H6": 1.02}, "bader_charge_e": -0.12, "bader_charges_e": {"N1": -0.79, "H2": 0.37, "H3": 0.36, "N4": -0.8, "H5": 0.37, "H6": 0.38}, "work_function_eV": {"the_layer_alone": 2.63, "with_it": 2.46}, "wavenumbers_cm-1": "425i 212 248 254 421 444 535 579 747 782 819 908 1399 1434 3309 3330 3417 3450", "to_the_nearest_spectators_Å": ["H3–C(l) 2.12", "H5–C(l) 2.28", "H2–N(l) 2.33"], "structure_Å": "N1 0.00 0.00 1.95; H2 -0.86 0.42 2.31; H3 0.38 -0.65 2.64; N4 1.23 1.39 1.96; H5 0.87 2.13 2.57; H6 2.00 0.87 2.41; Ru(s) 0.00 -0.57 -0.03; Ru(s) 1.42 1.71 -0.04; C(l) 2.15 -1.82 2.75; C(l) -0.88 3.56 2.91; N(l) -2.98 -0.52 2.10"}}, "notes": ["Some of the clean face's values are from a cell of another width.", "In RPBE the reactant lies above the free molecule at this structure, so barriers and rates from that state mean little there."], "doubts": ["The barrier to getting through the layer from the gas has no estimate here, and may be what limits this step."], "run_times": ["a search for a fragment's layers with the learned potential PET-MAD (220 atoms): 5,787 s on 16 vCPUs (AMD EPYC).", "anneals by molecular dynamics, and relaxations with a learned potential, and not DFT (175 atoms): 136 s on one shared H100.", "relaxations with a learned potential, and not DFT (175 atoms): 3 s on one shared H100.", "rev-vdW-DF2 relaxation of a slab in our DFT code, 4 runs (175 atoms): 212 to 501 s each on 16 vCPUs (AMD EPYC).", "rev-vdW-DF2 single point on a slab in our DFT code, with a search for lower electronic states, 3 runs (175 to 181 atoms): 58 to 1,424 s each on 16 vCPUs (AMD EPYC, Intel Xeon).", "a search for a fragment's poses with the learned potential PET-MAD (106 atoms): 143 s on 16 vCPUs (AMD EPYC).", "a search for a step's saddles with the learned potential PET-MAD, 2 runs (106 to 181 atoms): 2,220 to 4,359 s each on 16 vCPUs (AMD EPYC, Intel Xeon).", "a search for a fragment's poses among spectators with the learned potential PET-MAD (181 atoms): 1,134 s on 16 vCPUs (AMD EPYC).", "rev-vdW-DF2 search for a saddle and its ends in our DFT code, with the learned potential PET-MAD choosing the steps (181 atoms): 3,076 s on 16 vCPUs (Intel Xeon).", "r²SCAN+rVV10 single point on a slab in our DFT code, with a search for lower electronic states, 2 runs (175 to 181 atoms): 311 to 368 s each on 16 vCPUs (AMD EPYC).", "optB88-vdW single point on a slab in our DFT code, with a search for lower electronic states, 2 runs (175 to 181 atoms): 117 to 127 s each on 16 vCPUs (AMD EPYC).", "RPBE single point on a slab in our DFT code, with a search for lower electronic states, 2 runs (175 to 181 atoms): 86 to 156 s each on 16 vCPUs (AMD EPYC, Intel Xeon).", "rev-vdW-DF2 force constants of an adsorbate by finite differences in our DFT code (181 atoms): 1,380 s on 16 vCPUs (AMD EPYC)."]}